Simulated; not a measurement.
{"formula": "Ca2Ag3In2", "space_group": "C2/m", "property": "plasma frequency and Fermi velocity", "method": {"name": "r²SCAN", "program": "The DFT code and BoltzTraP2 26.3.1", "known_error": "In our tests on 28 metals, its plasma frequencies missed the measured ones by 13% in the median and were mostly too high, most of all in the magnets Fe and FeSn, at 1.7 and 2.6 times the measured."}, "notes": ["BoltzTraP2 interpolated the bands from 2360 irreducible k-points. The sums over the Fermi surface are at 300 K, without spin–orbit coupling. The plasma frequency is Drude's, unscreened. All electrons are taken to have one mean free path λ, which isn't calculated. Correlations that make electrons heavier are left out."], "structure": {"cell": {"a": 11.326, "b": 4.509, "c": 7.192, "beta": 113.41}, "sites": [["Ca", "4i", 0.362, 0, 0.2382], ["Ag", "2a", 0, 0, 0], ["Ag", "4i", 0.101, 0, 0.4306], ["In", "4i", 0.3494, 0, 0.7642]], "relaxed_in": "r²SCAN", "starting_structure": "a calculated one from the Alexandria database"}, "values": {"plasma_frequency_eV": 4.33, "rms_fermi_velocity_1e5_m_per_s": 5.86, "resistivity_times_mean_free_path_1e-16_ohm_m2": 17.1, "lowest_plasma_frequency_eV": 2.93, "highest_plasma_frequency_eV": 5.59, "resistivity_times_mean_free_path_along_best_axis_1e-16_ohm_m2": 11.1, "resistivity_times_mean_free_path_along_worst_axis_1e-16_ohm_m2": 31.8}, "ground_state": {"method": "r²SCAN", "program": "dft", "energy_above_hull_meV_per_atom": 57, "magnetic_order": "none"}, "notes_on_the_results": {"notes": ["The plasma frequency is 5.59 eV along b, 4.05 at 26° from the normal to the ab plane and 2.93 along [10−1], with a root mean square of 4.33. On their own k-mesh, these sums have 0.50 states per eV and atom at the Fermi level.", "The resistivity times λ is 11.1 × 10⁻¹⁶ Ω m² along b, 18.7 at 25° from [101] and 31.8 at 2° from [10−1], with a harmonic mean of 17.1."]}, "run_times": {"this_property": ["r²SCAN single point with band energies, 8 runs (7 atoms, 288 k-points): from 13 s (bands at 139 k-points) to 22 s (bands at 1,180 k-points) on 16 vCPUs (AMD EPYC), summing to 2.2 min.", "BoltzTraP2, band interpolation and Boltzmann transport, 4 runs (7 atoms, 5 bands): from 8 s (139 irreducible k-points) to 35 s (2,360 irreducible k-points) on 4 vCPUs (AMD EPYC), summing to 65 s.", "Together these used 40 vCPU-minutes."]}}